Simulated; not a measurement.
{"formula": "Y2Ag3SbSe6", "space_group": "C2/m", "property": "elastic stiffness", "method": {"name": "r²SCAN, from the stresses under strains of about 1% with the atoms relaxed, at 0 K", "program": "dft", "known_error": "In our tests of r²SCAN on semiconductors and insulators without moments, the bulk modulus was typically 6% from the measured one (167 crystals), and the shear modulus 4%, mostly too high (57)."}, "notes": ["The constants are the independent ones, in Voigt's notation, with x along a and y in the plane of a and b.", "The first three moduli are a polycrystal's, as Hill's means of Reuss's and Voigt's bounds, and they give the sound speeds and the Debye temperature. The hydrostatic bulk modulus is a single crystal's, in the limit of zero pressure. The minimum conductivity is Cahill's estimate of what vibrations alone would carry in the same solid fully disordered, at high temperature, and isn't the crystal's.", "An elastically stable crystal can still have unstable vibrations.", "The values leave out spin–orbit coupling.", "The remaining notes are on the crystal's structure and ground state.", "r²SCAN puts Cu's and Ag's filled d levels too high, so such a compound's gap is typically 0.6 to 1.1 eV too narrow, and can close."], "values": {"bulk_modulus_GPa": 61.8, "shear_modulus_GPa": 18.5, "young_modulus_GPa": 50.5, "poisson_ratio": 0.36, "elastically_stable": true, "elastic_constants_GPa": {"C11": 78.8, "C12": 45.7, "C13": 58.5, "C22": 109, "C23": 46.4, "C33": 79.5, "C44": 21.6, "C55": 22.9, "C66": 19.3, "C15": 8.3, "C25": 1.6, "C35": 10.0, "C46": 9.3}, "density_g_per_cm3": 6.31, "hydrostatic_bulk_modulus_GPa": 60.4, "bulk_modulus_bounds_GPa": [60.4, 63.1], "shear_modulus_bounds_GPa": [16.5, 20.5], "universal_anisotropy_index": 1.3, "bulk_over_shear_modulus": 3.34, "young_moduli_along_x_y_z_GPa": [34.0, 76.8, 33.3], "linear_compressibilities_along_x_y_z_per_TPa": [6.25, 3.94, 6.34], "longitudinal_sound_speed_km_per_s": 3.7, "transverse_sound_speed_km_per_s": 1.71, "mean_sound_speed_km_per_s": 1.93, "debye_temperature_K": 199, "minimum_lattice_thermal_conductivity_W_per_m_K": 0.48}, "structure": {"cell": {"a": 17.581, "b": 4.138, "c": 8.072, "beta": 100.73}, "sites": [["Ag", "2a", 0, 0, 0], ["Ag", "4i", 0.3306, 0, 0.6769], ["Y", "4i", 0.333, 0, 0.1722], ["Sb", "2c", 0, 0, 0.5], ["Se", "4i", 0.1659, 0, 0.5803], ["Se", "4i", 0.1667, 0, 0.0757], ["Se", "4i", 0.5, 0, 0.2495]], "relaxed_in": "r²SCAN", "starting_structure": "a calculated one from the Alexandria database"}, "ground_state": {"method": "r²SCAN", "program": "dft", "energy_above_hull_meV_per_atom": 39, "magnetic_order": "none"}, "run_times": {"this_property": ["r²SCAN relaxation in a fixed cell for the elastic constants, 9 runs (12 atoms, 200 k-points): from 22 s (3 steps) to 75 s (4 steps) on 16 vCPUs (Intel Xeon), summing to 6.3 min."]}}